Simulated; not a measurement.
{"formula": "ScAu2Zn4", "space_group": "P4_2/mnm", "property": "orbital make-up of the electronic states", "method": {"name": "r²SCAN, with Löwdin's projections of the states", "program": "our DFT code", "known_error": "In our tests on 61 crystals, our DFT code and VASP agreed within 0.05 eV on a centre and 1 point on a share nine times in ten, but another choice of orbitals often changes a share by 10 to 60% of itself, and typically moves a centre by 0.1 eV, or by 0.3 for an early metal's d and 0.7 for a metal's p."}, "notes": ["Our DFT code projects the states on free atoms' orbitals, made orthogonal by Löwdin's method, and our own script averages over energy, so counts and shares are approximate.", "A shell's centre is the mean energy of the middle 80% of its filled states, over all its element's atoms, and its marks are the means around their 10% and 90% points. Its count includes its share of the bonds, so a formally empty shell has one too.", "In our tests against measurement (in arXiv:1505.05245 and arXiv:2007.11150), r²SCAN put the d states of Zn and Cd 1.6 to 3.2 eV too high.", "Energies are from the Fermi level, and states are counted down to −12 eV, or −17 for Sc 3d and Zn 3d. A shell may have gaps between its marks, so its centre is a mean and needn't be a level. Weight in a distant band can pull a mark far out, and the centre too.", "Densities of states are of both spins, and are converged to about 5%, except beside narrow peaks and in dips. Those at the Fermi level are averaged over about 0.1 eV, so beside a steep edge they take in its tail.", "The d shell of Sc is wide enough to take in part of the neighbours' states, so its weight in the filled states and at the Fermi level can be too high.", "These states are calculated without spin–orbit coupling, which would split Au 5d."], "caution": "Some of these results are doubtful; see the notes after them.", "values": {"filled_shells": {"Sc 3d": {"electrons_per_atom": 2.0, "centre_eV": -2.14, "lower_mark_eV": -6.3, "upper_mark_eV": -0.2}, "Au 5d": {"electrons_per_atom": 9.7, "centre_eV": -5.38, "lower_mark_eV": -7.2, "upper_mark_eV": -4.5}, "Zn 3d": {"electrons_per_atom": 10.0, "centre_eV": -7.81, "lower_mark_eV": -8.4, "upper_mark_eV": -6.9}}, "states_at_the_fermi_level_per_eV_per_atom": 0.32, "mean_states_per_eV_per_atom_in_ranges_from_the_fermi_level": {"−1.5 to 0 eV": 0.34, "−0.3 to 0 eV": 0.35, "0 to 0.3 eV": 0.51, "0 to 1.5 eV": 0.56}, "shares_at_the_fermi_level_percent": {"Sc 3d": 44, "Au 5d": 4, "Zn 3d": 1, "the rest": 51}, "states_at_the_fermi_level_per_eV_per_atom_of_its_element": {"Sc 3d": 1.0, "Au 5d": 0.046, "Zn 3d": 0.006}}, "structure": {"cell": {"a": 7.405, "c": 4.282}, "sites": [["Sc", "2a", 0, 0, 0], ["Au", "4f", 0.3066, 0.3066, 0], ["Zn", "8i", 0.1372, 0.6099, 0]], "relaxed_in": "r²SCAN", "starting_structure": "a calculated one from the Alexandria database"}, "ground_state": {"method": "r²SCAN", "program": "our DFT code", "energy_above_hull_meV_per_atom": 45, "magnetic_order": "none"}, "notes_on_the_results": {"notes": ["Within 1.5 eV of the Fermi level the density of states, per eV and atom and averaged over about 0.1 eV, is highest (0.82) at +1.00 eV. It stays above half of that from +0.78 to +1.48 eV. Within 1.5 eV of the Fermi level it is lowest (0.32) at −0.75 eV.", "The rest of the states lies in shells that aren't named, such as most elements' outer s, or in no orbital, as between the atoms. At the Fermi level it is so large that the named shells are a poor description. Most metals' empty p shells aren't projected on, so their neighbours' counts and shares take in part of that weight."]}, "run_times": {"this_property": ["Our DFT code, r²SCAN single point with density of states (14 atoms, 200 k-points, 1,215-point k-mesh for the density of states): 13 s on 16 vCPUs (AMD EPYC)."]}}